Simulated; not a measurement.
{"formula": "PbSeO4", "space_group": "P2_1/c", "property": "spin–orbit splittings at the band edges", "method": {"name": "r²SCAN with spin–orbit coupling", "program": "dft", "known_error": "In our tests on 11 semiconductors with no atom heavier than tellurium, r²SCAN's split-off energies were typically 5% under the measured ones (in Carrier and Wei, arXiv:cond-mat/0403409), while its gaps are usually too narrow, and its spin splittings have had only one test against measurement (Sakano et al., arXiv:1205.3005)."}, "notes": ["The bands, and so the gap, were made self-consistent with spin–orbit coupling, with no atom moved.", "The crystal has an inversion, which with time reversal keeps every level twofold, so no band's spins are split.", "Coordinates of k are in the reciprocal axes of the conventional cell.", "The remaining notes are on the crystal's structure and ground state.", "The gap in r²SCAN is typically 20 to 30% too narrow, by our tests.", "With spin–orbit coupling a gap in r²SCAN is usually too narrow, so it needn't be nearer the real one than the gap without."], "values": {"r²SCAN_gap_without_the_coupling_eV": 4.07, "r²SCAN_gap_with_the_coupling_eV": 3.82, "valence_top_at": "zone-boundary point k = (0.5, 0, 0)", "conduction_bottom_at": "near k = (0.5, 0.48, −0.02)", "valence_spin_splitting_meV": 0, "valence_spin_splitting_coefficient_α_eV_Å": 0, "conduction_spin_splitting_meV": 0, "conduction_spin_splitting_coefficient_α_eV_Å": 0}, "measured": ["Measured: band gap 4.3 eV (powder, diffuse reflectance)."], "structure": {"cell": {"a": 6.972, "b": 7.429, "c": 8.79, "beta": 127.31}, "sites": [["Pb", "4e", 0.1887, 0.1474, 0.285], ["Se", "4e", 0.3147, 0.6639, 0.1957], ["O", "4e", 0.136, 0.6582, 0.6193], ["O", "4e", 0.1883, 0.5039, 0.2359], ["O", "4e", 0.3462, 0.609, 0.0285], ["O", "4e", 0.4063, 0.207, 0.1178]], "relaxed_in": "r²SCAN", "starting_structure": "a measured one from the Crystallography Open Database"}, "ground_state": {"method": "r²SCAN", "program": "dft", "energy_above_hull_meV_per_atom": 0, "magnetic_order": "none"}, "notes_on_the_results": {"notes": ["Without the coupling, neither edge is a threefold level that lies clear of the other bands, so no split-off energy is given."]}, "run_times": {"this_property": ["r²SCAN+SOC single point with band energies (24 atoms, 30 k-points, with a search for the band edges over many further k-points): 25 s on 16 vCPUs (AMD EPYC)."]}}